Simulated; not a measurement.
{"formula": "C12H8Ca2O6", "space_group": "P2_1/c", "property": "refractive index and optical absorption", "method": {"name": "r²SCAN+rVV10 by independent particles, moved to HSE06's gap, without excitons, local fields, phonons or spin–orbit coupling", "program": "dft", "known_error": "In our tests on 54 crystals with direct gaps over 1.2 eV, it missed the refractive index measured below the gap by 3% on average, while Abbe numbers were about a quarter too high, and absorption near the edge was often only half the measured."}, "notes": ["Local fields, which are strong in a molecule or a molecular ion, would lower the index most along its bonds, and can halve the birefringence, though they hardly changed a carbonate's.", "The onsets share the error of HSE06's gap. In our tests on 150 semiconductors to which it gave 1 to 4 eV, HSE06 missed the measured gap by 0.3 eV on average, and was up to about 1 eV too narrow in ionic ones.", "Coordinates of k are in the reciprocal axes of the conventional cell.", "The remaining notes are on the crystal's structure and ground state.", "The gap in r²SCAN+rVV10 is typically 20 to 30% too narrow, by our tests."], "values": {"refractive_index_at_long_wavelengths": 1.88, "electronic_permittivity": 3.52, "refractive_index_at_589_nm": 1.96, "refractive_index_at_589_nm_by_polarisation": {"along b": 1.68, "perpendicular to the ab plane": 1.9, "along a": 2.26}, "birefringence_at_long_wavelengths": 0.471, "birefringence_at_589_nm": 0.588, "abbe_number": 12, "onset_of_direct_absorption_at_1_per_μm_eV": 3.48, "onset_above_band_gap_eV": 0.02, "onset_of_direct_absorption_at_10_per_μm_eV": 3.5, "direct_absorption_at_589_nm_per_μm": 0, "efficiency_of_an_ideal_solar_cell_0.5_μm_thick_by_direct_absorption_percent": 1.3}, "structure": {"cell": {"a": 12.527, "b": 7.66, "c": 5.79, "beta": 95.12}, "sites": [["Ca", "4e", 0.0484, 0.1211, 0.2795], ["H", "4e", 0.1203, 0.725, 0.9843], ["H", "4e", 0.2465, 0.5963, 0.7153], ["H", "4e", 0.3733, 0.1429, 0.6287], ["H", "4e", 0.4294, 0.6559, 0.892], ["C", "4e", 0.1894, 0.0717, 0.8084], ["C", "4e", 0.2998, 0.0264, 0.9089], ["C", "4e", 0.3156, 0.5589, 0.6261], ["C", "4e", 0.3866, 0.0757, 0.7937], ["C", "4e", 0.4172, 0.5917, 0.7247], ["C", "4e", 0.4921, 0.0423, 0.8896], ["O", "4e", 0.0582, 0.6626, 0.9184], ["O", "4e", 0.1106, 0.027, 0.9192], ["O", "4e", 0.1784, 0.1581, 0.6227]], "relaxed_in": "r²SCAN+rVV10", "starting_structure": "a measured one from the Crystallography Open Database"}, "ground_state": {"method": "r²SCAN+rVV10", "program": "dft", "energy_above_hull_meV_per_atom": 125, "magnetic_order": "none"}, "notes_on_the_results": {"notes": ["Every transition is moved up by 0.65 eV, which makes the least direct gap 3.48 eV, as in HSE06. The band gap in HSE06 is 3.46 eV, and without phonons nothing is absorbed between the two.", "The transition across r²SCAN+rVV10's least direct gap, at a point near k = (0.46, 0, −0.38), is weak: its Kane energy 2|p|²/m is 0.66 eV, as a mean over polarisations. The first transition at that point whose mean Kane energy is 1 eV or more lies 0.92 eV higher. But absorption is strong just above that gap, so the transition across the least direct gap doesn't describe the edge.", "Some polarisation reaches 1 per μm at 3.48 eV, and at 4.01 eV all of them do, a spread of 0.53 eV. The first polarisation lies at 41° from c and the last at 15° from c, 57° apart.", "Up to 10 eV, the mean ε₂, smoothed, has peaks of 2.2 at 3.6 eV, 9.0 at 4.6 eV, 2.2 at 5.4 eV and 1.9 at 7.6 eV."]}, "run_times": {"this_property": ["HSE06 single point with band energies (56 atoms, 16 k-points, bands at 6 k-points): 35 s on 32 vCPUs (AMD EPYC).", "r²SCAN+rVV10 single point with independent-particle optics, 2 runs (56 atoms, 30 k-points): 26 s (1 k-point for the optics, 99 empty bands) and 5.5 min (155 empty bands) on 16 vCPUs (AMD EPYC).", "Together these used 1.9 vCPU-hours."]}}